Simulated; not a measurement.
{"formula": "Rb2BaThSe4", "space_group": "P2/m", "property": "Bader charges", "method": {"name": "r²SCAN+rVV10, with Bader's analysis of the density", "program": "our DFT code", "known_error": "In our tests on over 100 crystals, our DFT code's and VASP's mean charges of an element differed by 0.01 e in the median, and by about 0.3 e at most, in perchlorates, where our DFT code's match a calculation with all the electrons."}, "notes": ["A Bader charge is not an oxidation state: in a salt it's usually smaller, and in an alloy it also counts how the atoms share the space.", "Our own script averages the atoms' charges, and gives any maximum of the density on a bond between two like atoms of a non-metal or metalloid to those atoms.", "The values leave out spin–orbit coupling.", "The remaining notes are on the crystal's structure and ground state.", "The gap in r²SCAN+rVV10 is typically 20 to 30% too narrow, by our tests."], "values": {"mean_charges_e": {"Rb": 0.79, "Ba": 1.42, "Th": 2.26, "Se": -1.32}, "mean_basin_volumes_Å3": {"Rb": 30.0, "Ba": 27.8, "Th": 22.9, "Se": 42.5}}, "structure": {"cell": {"a": 7.958, "b": 4.493, "c": 8.274, "beta": 108.1}, "sites": [["Rb", "1a", 0, 0, 0], ["Rb", "1e", 0.5, 0.5, 0], ["Ba", "1f", 0, 0.5, 0.5], ["Th", "1g", 0.5, 0, 0.5], ["Se", "2m", 0.2697, 0, 0.7091], ["Se", "2n", 0.2892, 0.5, 0.2966]], "relaxed_in": "r²SCAN+rVV10", "starting_structure": "a calculated one from the Alexandria database"}, "ground_state": {"method": "r²SCAN+rVV10", "program": "our DFT code", "energy_above_hull_meV_per_atom": 16, "magnetic_order": "none"}, "run_times": {"this_property": ["Our DFT code, r²SCAN+rVV10 single point with Bader charges (8 atoms, 140 k-points): 49 s on 4 vCPUs (Intel Xeon)."]}}